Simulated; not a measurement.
{"series": "Films of Re2C (space group P6_3/mmc) with diffuse faces", "what_changes": "the face and the current's direction", "about": "These values are gathered from the members' own records, and the series may have further members that aren't given here. A pair of members is compared in the methods that have both. The methods disagree on it if two put it in opposite orders, each by more than any stated margin, and it's otherwise too close to tell if one is within that margin. Signs are counted likewise. A percentage is null where the mean size is within the margin. Agreement between methods doesn't show that they're right.", "quantities": [{"quantity": "the resistivity at 10 nm and 295 K, in µΩ cm", "methods_and_checks": ["Plane-wave PAW DFT, on perfect crystals, each at its functional's own 0 K lattice. Each film or square line is a flawless single crystal at 295 K, with the bulk's bands, and with walls that are assumed to scatter every electron diffusely. Grain boundaries, liners, surface states and confinement are left out, so the narrowest widths only show that model's limit. It's solved in the relaxation-time approximation, in which each state takes the transport time of the nearest patch of the Fermi surface in the bulk's full Boltzmann solution for scattering by phonons. A mean is over 192 evenly spread orientations, as for long grains in series. This model passed its lab check on elemental metals' films. With diffuse faces the main method differed from 16 measured rises in resistivity of thin single-crystal films, of 6 elemental metals and nearly all from one laboratory, by 39% on average (12 too low), where our limit for passing is 50%, and gave about half of the one magnet's. It differed from 12 less certain values by a factor of 1.5 on average. An earlier study of this model missed a stricter limit on more films. Lines are unchecked. No compound has a firm check. The indices count a conventional cell whose a, b and c are 2.85, 2.85 and 9.84 Å."], "members": [{"member": "(0001), with the current along [11-20]", "r²SCAN": 18.8, "PBEsol": 18.0, "RPBE": 19.6, "r²SCAN with spin–orbit coupling": 18.8}, {"member": "(0001), with the current at right angles to [11-20]", "r²SCAN": 18.8, "PBEsol": 18.0, "RPBE": 19.6, "r²SCAN with spin–orbit coupling": 18.8}, {"member": "(10-10), with the current along [-12-10]", "r²SCAN": 18.4, "PBEsol": 17.5, "RPBE": 19.3, "r²SCAN with spin–orbit coupling": 18.7}, {"member": "(10-10), with the current at right angles to [-12-10]", "r²SCAN": 5.78, "PBEsol": 5.34, "RPBE": 6.04, "r²SCAN with spin–orbit coupling": 6.08}, {"member": "(11-20), with the current along [1-100]", "r²SCAN": 18.4, "PBEsol": 17.4, "RPBE": 19.2, "r²SCAN with spin–orbit coupling": 18.5}, {"member": "(11-20), with the current at right angles to [1-100]", "r²SCAN": 5.78, "PBEsol": 5.35, "RPBE": 6.05, "r²SCAN with spin–orbit coupling": 6.08}, {"member": "(10-11), with the current along [-12-10]", "r²SCAN": 18.5, "PBEsol": 17.7, "RPBE": 19.4, "r²SCAN with spin–orbit coupling": 18.9}, {"member": "(10-11), with the current at right angles to [-12-10]", "r²SCAN": 7.53, "PBEsol": 7.03, "RPBE": 7.83, "r²SCAN with spin–orbit coupling": 7.71}], "agreement": {"margin": 0.2, "all methods": {"on_each_member's_sign": {"agree": 8, "disagree": 0}, "on_each_pair's_order": {"agree": 19, "disagree": 0, "too_close_to_tell": 9}}, "PBEsol against r²SCAN": {"on_each_member's_sign": {"agree": 8, "disagree": 0}, "on_each_pair's_order": {"agree": 23, "disagree": 0, "too_close_to_tell": 5}, "mean_difference": -0.709, "mean_absolute_difference_as_percent_of_the_mean_size": 5.1, "mean_absolute_difference_in_changes_between_members_as_percent_of_their_mean_size": 3.8}, "RPBE against r²SCAN": {"on_each_member's_sign": {"agree": 8, "disagree": 0}, "on_each_pair's_order": {"agree": 21, "disagree": 0, "too_close_to_tell": 7}, "mean_difference": 0.629, "mean_absolute_difference_as_percent_of_the_mean_size": 4.5, "mean_absolute_difference_in_changes_between_members_as_percent_of_their_mean_size": 4.8}, "r²SCAN with spin–orbit coupling against r²SCAN": {"on_each_member's_sign": {"agree": 8, "disagree": 0}, "on_each_pair's_order": {"agree": 19, "disagree": 0, "too_close_to_tell": 9}, "mean_difference": 0.198, "mean_absolute_difference_as_percent_of_the_mean_size": 1.4, "mean_absolute_difference_in_changes_between_members_as_percent_of_their_mean_size": 2.7}}}]}